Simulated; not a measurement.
{"step": "O–H → H on another O, sought towards the channel's middle, in a cell of charge +1", "site": "one of the stack's own O atoms", "place": "5.2 Å into the amorphous Al₂O₃ from interface 1, amorphous InGa₃Zn₂O₈ under amorphous Al₂O₃", "stack": "amorphous Al₂O₃ on amorphous InGa₃Zn₂O₈", "series": ["a proton's hop in amorphous Al₂O₃, towards the channel's middle, in a stack of amorphous Al₂O₃ on amorphous InGa₃Zn₂O₈, by its depth at interface 1, amorphous InGa₃Zn₂O₈ under amorphous Al₂O₃"], "model": "The clean cell has 270 atoms and is 11.0 × 11.0 Å in the plane. It repeats 14 Å of amorphous InGa₃Zn₂O₈ and 11 Å of amorphous Al₂O₃, with no vacuum. The periodic stack has 14 Å of amorphous InGa₃Zn₂O₈ and 11 Å of amorphous Al₂O₃, with two abrupt interfaces and no hydrogen. Both glasses were melted and quenched together, with walls to keep their cations from mixing, on the learned potential NEP89, and then annealed on the learned potential PET-MAD, while a restraint kept the layers from polarising along the normal. This one was chosen from 8 that r²SCAN relaxed, by their energies, gaps, built-in fields and odd coordinations. It was quenched as InGaZnO₄, and Ga then replaced half of the In, evenly in depth and on the sites with fewer neighbours. r²SCAN aged it by keeping whichever of 1022 local disturbances lowered it, and relaxed its atoms and its period at a fixed area. The glass rearranged on that replacement, with atoms moving by up to 2.2 Å, so a site may have other neighbours than in the InGaZnO₄ stack. It is one model of many possible local structures.", "method": "Plane-wave PAW DFT in our DFT code, with waves that fade out about a cutoff of 510 eV and end at 561, the one k-point (¼, ¼, ¼) and 0.01 eV of Gaussian smearing. A model of springs sketched routes for this step, with its possible partners and the sides from which they meet. A learned potential followed those, and proposed 4 routes. The meta-GGA r²SCAN took a single point at each one's top, and relaxed the ends of the lowest 2, with all atoms free in a fixed lattice. It ran a climbing-image nudged elastic band of five inner images on 2 of them, and the one with about the lowest top is given, with a preference for the named bonds and for low ends. The screened hybrid HSE06 then relaxed that route's ends and band again. The values in the double range-separated hybrid HISS are single points on HSE06's structures. A charge's periodic images are removed by this study's own solution of Komsa and Pasquarello's model for layered dielectrics. A band edge is the bulk's in the same functional, lined up by the potential in its layer. Every functional's start, top and end were solved with a search for lower electronic states. This is one step at one site of one model, and another mechanism can be lower. The energies have no vibrations, tunnelling or temperature.", "known_errors": "Against 10 measured activation energies of H₂'s reaction with dangling bonds and of the H's loss, with zero-point terms, HSE06 was 0.35 eV off on average (16% of their size). That missed our marks, but beat predicting no change between like cases. The others' mean misses were: HISS 0.36 eV (17%), r²SCAN 0.39 eV (18%). At the Si and Ge of a channel, its barriers counted from H₂ in the gas were on average 0.33 eV too low (21%), and its energies to free an H atom 0.48 eV too high (18%). Some of the measured barriers count from H₂ dissolved in the oxide, which could move that first error by 0.1 eV (6%) either way. Those are all in Si, SiGe, SiC or SiO₂, and no other material's, passivant's or step's energy was checked. In 162 cases drawn at random, a wider search from another seed found a top over 0.1 eV lower in r²SCAN for 11, by up to 1.05 eV (65% of its barrier). In 124 cases, VASP's r²SCAN barrier on the same structures differed by 0.01 eV on average (0.9%).", "notes": ["In r²SCAN another route's start, with the reactants placed otherwise, lies 0.41 eV under this one's, so the barrier from there is that much higher."], "conventions": "The reaction energy is the end's less the start's. Each is this route's own local minimum, with the reactants or the products side by side, and their lowest form can lie well under it. Atoms keep their numbers in the clean stack, but for added ones and the site's own H, which follow those, and z runs across the layers. Each near atom is given in one periodic image, so a bond may cross the cell's edge. An IAO charge is an atom's charge in our DFT code's intrinsic atomic orbitals. This thin cell's gap is wider than the bulk's, so it can hold a carrier on atoms that it would leave in a thick layer.", "bonds_in_HSE06": {"broken": ["O79–H271", "O82–Al176"], "formed": ["O79–Al161", "O82–Al149", "O98–H271"]}, "barrier_eV": {"HSE06": 0.52, "HISS": 0.62, "r²SCAN": 0.48}, "reverse_barrier_eV": {"HSE06": 1.07, "HISS": 1.13, "r²SCAN": 1.08}, "reaction_energy_eV": {"HSE06": -0.55, "HISS": -0.51, "r²SCAN": -0.61}, "agreement_of_the_functionals": {"spread_of_the_barrier": "0.14 eV, or 27% of HSE06's barrier", "all_give_the_reaction_energy_one_sign": true}, "paths": {"HSE06": {"distance_along_it_angstrom": [0.0, 0.68, 1.36, 1.86, 2.31, 2.7, 3.1], "uncorrected_energy_eV": [0.0, 0.08, 0.5, -0.03, -0.4, -0.57, -0.58], "lengths_angstrom": {"O79–Al161": [2.44, 2.15, 2.02, 1.95, 1.91, 1.89, 1.89], "O79–H271": [0.98, 0.98, 1.23, 1.82, 2.24, 2.55, 2.62], "O82–Al149": [2.62, 2.59, 2.57, 2.56, 2.54, 2.52, 2.2], "O82–Al176": [2.11, 2.12, 2.14, 2.16, 2.17, 2.17, 2.44], "O98–H271": [2.3, 1.9, 1.26, 0.99, 0.98, 0.99, 0.98]}}, "r²SCAN": {"distance_along_it_angstrom": [0.0, 0.71, 1.32, 1.74, 2.19, 2.59, 3.06], "uncorrected_energy_eV": [0.0, 0.09, 0.46, 0.01, -0.38, -0.6, -0.64], "lengths_angstrom": {"O79–Al161": [2.44, 2.14, 2.03, 1.97, 1.92, 1.9, 1.9], "O79–H271": [0.98, 0.99, 1.24, 1.74, 2.17, 2.51, 2.65], "O82–Al149": [2.59, 2.57, 2.55, 2.54, 2.52, 2.48, 2.15], "O82–Al176": [2.13, 2.14, 2.16, 2.18, 2.19, 2.21, 2.49], "O98–H271": [2.29, 1.85, 1.27, 1.0, 0.98, 0.99, 0.99]}}}, "hydrogen's_vibrations_in_r²SCAN": {"moving_atoms_with_all_others_held": ["H271"], "harmonic_modes_per_cm": {"start": [947, 1009, 3321], "top": ["1110i", 1216, 1809], "end": [770, 1132, 3226]}, "zero_point_energy_to_add_eV": {"barrier": {"H": -0.14, "D": -0.099}, "reverse_barrier": {"H": -0.13, "D": -0.092}, "reaction_energy": {"H": -0.009, "D": -0.007}}}, "rates": {"about": "Estimates as (kT/h) exp(−barrier/kT), with any zero-point term above, and with no entropy or tunnelling. They are for atoms that already lie as at that end, so the supply of a reactant isn't in them. A barrier under 0.15 eV has none, nor has a path with no top between its ends, or an end that is held or that lies over a dip. The isotope ratio is from the harmonic partition functions of the modes above. An error of 0.1 eV is a factor of 18 at 125 °C, and of 6 at 400 °C.", "forward at 125 °C": {"log10_per_second": {"HSE06": 8.1, "HISS": 6.8, "r²SCAN": 8.6}, "spread_in_decades": 1.8, "rate_over_that_with_D_for_every_moving_H": 3.5}, "forward at 400 °C": {"log10_per_second": {"HSE06": 10.3, "HISS": 9.6, "r²SCAN": 10.6}, "spread_in_decades": 1.0, "rate_over_that_with_D_for_every_moving_H": 2.3}, "reverse at 125 °C": {"log10_per_second": {"HSE06": 1.0, "HISS": 0.3, "r²SCAN": 0.9}, "spread_in_decades": 0.7, "rate_over_that_with_D_for_every_moving_H": 3.3}, "reverse at 400 °C": {"log10_per_second": {"HSE06": 6.1, "HISS": 5.7, "r²SCAN": 6.0}, "spread_in_decades": 0.4, "rate_over_that_with_D_for_every_moving_H": 2.2}}, "electrons_in_HSE06": {"gap of amorphous InGa₃Zn₂O₈, eV": 2.86, "start": {"iao_charges": {"H271": 0.37, "O79": -0.75, "O98": -0.91}}, "top": {"iao_charges": {"H271": 0.37, "O79": -0.81, "O98": -0.85}}, "end": {"iao_charges": {"H271": 0.4, "O79": -0.89, "O98": -0.76}}}, "ends_in_HSE06": {"start": [{"atom": "H271", "bonds_angstrom": {"O79": 0.976}}, {"atom": "O79", "bonds_angstrom": {"H271": 0.976, "Al154": 1.806, "Al156": 1.939}, "bond_angles_degrees": [95.2, 98.1, 104.2]}, {"atom": "O98", "bonds_angstrom": {"Al192": 1.813, "Al157": 1.823, "Al154": 1.932}, "bond_angles_degrees": [87.6, 99.5, 167.0]}], "end": [{"atom": "H271", "bonds_angstrom": {"O98": 0.983}}, {"atom": "O79", "bonds_angstrom": {"Al154": 1.751, "Al161": 1.892, "Al156": 1.897}, "bond_angles_degrees": [96.2, 126.0, 135.2]}, {"atom": "O98", "bonds_angstrom": {"H271": 0.983, "Al192": 1.87, "Al157": 1.892, "Al154": 2.188}, "bond_angles_degrees": [84.6, 95.3, 98.6, 107.6, 123.7, 149.2]}]}, "near_atoms_in_HSE06_angstrom": {"start": {"H271": [0.26, -0.32, 0.77], "O79": [0.75, -1.16, 0.65], "O98": [-0.14, 0.58, -1.3], "Al154": [0.47, -1.25, -1.13], "O217": [-0.83, 0.57, 1.71], "Al174": [0.55, 1.77, 1.48], "Al161": [-0.9, -1.09, 2.44], "O210": [2.17, -0.5, -1.41], "O196": [2.09, 1.15, 1.01], "Al156": [2.61, -0.64, 0.62], "O215": [-1.08, -1.63, -1.91], "Al157": [-0.33, 2.38, -1.47], "Al192": [-1.06, 0.05, -2.78], "O270": [0.01, 2.87, 0.22], "Al182": [1.77, 0.8, -2.57], "O205": [1.27, -2.81, -1.47], "O62": [0.59, -0.15, -3.59], "O71": [-0.92, -2.81, 1.93], "O115": [1.34, 2.54, -2.19], "O230": [-2.77, 1.92, -1.21], "O260": [-1.2, 1.88, -3.26], "O212": [2.93, -1.01, 2.36], "Al176": [5.27, -1.35, -0.11], "O82": [4.93, -1.44, -2.19], "Al149": [4.13, -1.69, -4.67]}, "top, those over 0.1 Å from the start": {"H271": [0.0, 0.0, 0.0], "O79": [0.5, -0.95, 0.61], "O98": [-0.32, 0.57, -1.07], "Al154": [0.47, -1.42, -1.11], "O217": [-0.92, 0.71, 1.76], "Al161": [-0.75, -1.04, 2.19], "O210": [2.09, -0.53, -1.36], "Al156": [2.53, -0.58, 0.61], "Al192": [-1.09, 0.03, -2.65], "Al182": [1.87, 0.73, -2.62], "O62": [0.54, -0.2, -3.45], "O115": [1.37, 2.41, -2.15], "O230": [-2.87, 1.9, -1.28], "O260": [-1.16, 1.83, -3.16]}, "end, those over 0.1 Å from the start": {"H271": [-0.95, 0.56, -0.22], "O79": [0.71, -1.19, 0.81], "O98": [-0.46, 0.62, -1.07], "Al154": [0.45, -1.37, -0.91], "O217": [-0.92, 0.65, 1.57], "Al161": [-0.64, -1.1, 2.13], "O210": [2.04, -0.49, -1.32], "Al156": [2.51, -0.62, 0.68], "O215": [-1.1, -1.63, -1.77], "Al192": [-1.12, 0.0, -2.7], "Al182": [1.91, 0.69, -2.66], "O62": [0.52, -0.15, -3.45], "O115": [1.36, 2.37, -2.18], "O230": [-2.87, 1.91, -1.25], "Al176": [5.24, -1.36, 0.01], "O82": [4.88, -1.43, -2.4], "Al149": [4.19, -1.65, -4.48]}}, "other_routes_in_r²SCAN": ["Its top lies 0.18 eV over the given one's."], "run_times": ["r²SCAN relaxation in our DFT code (270 atoms): 85 s on 16 vCPUs (AMD EPYC).", "r²SCAN single point with a search for lower states in our DFT code, 4 runs (270 to 271 atoms): 137 to 209 s each on 16 vCPUs (AMD EPYC).", "sketches of the reaction's routes from a model of springs: 3 s on 2 vCPUs (AMD EPYC).", "searches for saddles and their ends with a learned potential, and not DFT (271 atoms): 60 s on one shared H100.", "r²SCAN single point in our DFT code, 4 runs (271 atoms): 55 to 60 s each on 16 vCPUs (AMD EPYC, Intel Xeon).", "r²SCAN relaxation of a reaction's end in our DFT code, 4 runs (271 atoms): 106 to 168 s each on 16 vCPUs (AMD EPYC).", "r²SCAN elastic band in our DFT code, 2 runs (271 atoms): 818 to 867 s each on 16 vCPUs (AMD EPYC).", "HSE06 relaxation in our DFT code (270 atoms): 25 s on one H200.", "HSE06 single point with a search for lower states in our DFT code (270 atoms): 588 s on 32 vCPUs (AMD EPYC).", "HSE06 relaxation of a reaction's end in our DFT code (271 atoms): 21 s on one H100.", "HSE06 relaxation of a reaction's end in our DFT code (271 atoms): 15 s on one H200.", "HSE06 elastic band in our DFT code (271 atoms): 91 s on one H200.", "HSE06 single point with a search for lower states in our DFT code (271 atoms): 35 s on one H200.", "HSE06 single point with a search for lower states in our DFT code, 2 runs (271 atoms): 39 to 44 s each on one H100.", "HISS single point with a search for lower states in our DFT code, 3 runs (271 atoms): 49 to 75 s each on one H200.", "HISS single point with a search for lower states in our DFT code (270 atoms): 559 s on 32 vCPUs (AMD EPYC).", "r²SCAN displacements of hydrogen in our DFT code, 3 runs (271 atoms): 220 to 248 s each on 16 vCPUs (AMD EPYC)."]}